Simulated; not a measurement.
{"formula": "Sr2Au6ZnGe", "space_group": "C2/m", "property": "orbital make-up of the electronic states", "method": {"name": "r²SCAN, with Löwdin's projections of the states", "program": "our DFT code", "known_error": "In our tests on 61 crystals, our DFT code and VASP agreed within 0.05 eV on a centre and 1 point on a share nine times in ten, but another choice of orbitals often changes a share by 10 to 60% of itself, and typically moves a centre by 0.1 eV, or by 0.3 for an early metal's d and 0.7 for a metal's p."}, "notes": ["Our DFT code projects the states on free atoms' orbitals, made orthogonal by Löwdin's method, and our own script averages over energy, so counts and shares are approximate.", "A shell's centre is the mean energy of the middle 80% of its filled states, over all its element's atoms, and its marks are the means around their 10% and 90% points. Its count includes its share of the bonds, so a formally empty shell has one too.", "In our tests against measurement (in arXiv:1505.05245 and arXiv:2007.11150), r²SCAN put the d states of Zn and Cd 1.6 to 3.2 eV too high.", "Energies are from the Fermi level, and states are counted down to −12 eV, or −17 for Zn 3d, Ge 4s and Ge 4p. A shell may have gaps between its marks, so its centre is a mean and needn't be a level. Weight in a distant band can pull a mark far out, and the centre too.", "Densities of states are of both spins, and are converged to about 5%, except beside narrow peaks and in dips. Those at the Fermi level are averaged over about 0.1 eV, so beside a steep edge they take in its tail.", "The empty d shell of Sr is projected on for the shares, and not for the counts.", "The d shell of Sr is wide enough to take in part of the neighbours' states, so its weight at the Fermi level can be too high.", "These states are calculated without spin–orbit coupling, which would split Au 5d."], "caution": "Some of these results are doubtful; see the notes after them.", "structure": {"cell": {"a": 12.706, "b": 5.613, "c": 8.734, "beta": 132.22}, "sites": [["Sr", "4i", 0.2503, 0, 0.7921], ["Au", "4i", 0.247, 0, 0.3819], ["Au", "8j", -0.0022, 0.2495, 0.7496], ["Zn", "2a", 0, 0, 0], ["Ge", "2d", 0, 0.5, 0.5]], "relaxed_in": "r²SCAN", "starting_structure": "a calculated one from the Alexandria database"}, "values": {"filled_shells": {"Au 5d": {"electrons_per_atom": 9.8, "centre_eV": -4.71, "lower_mark_eV": -6.2, "upper_mark_eV": -3.4}, "Zn 3d": {"electrons_per_atom": 10.0, "centre_eV": -7.58, "lower_mark_eV": -8.0, "upper_mark_eV": -6.5}, "Ge 4s": {"electrons_per_atom": 1.7, "centre_eV": -8.71, "lower_mark_eV": -10.6, "upper_mark_eV": -1.7}, "Ge 4p": {"electrons_per_atom": 3.3, "centre_eV": -3.47, "lower_mark_eV": -7.0, "upper_mark_eV": -0.5}}, "states_at_the_fermi_level_per_eV_per_atom": 0.31, "mean_states_per_eV_per_atom_in_ranges_from_the_fermi_level": {"−1.5 to 0 eV": 0.33, "−0.3 to 0 eV": 0.32, "0 to 0.3 eV": 0.31, "0 to 1.5 eV": 0.41}, "shares_at_the_fermi_level_percent": {"Sr 4d": 23, "Ge 4p": 15, "Au 5d": 13, "Ge 4s": 2, "the rest": 47}, "states_at_the_fermi_level_per_eV_per_atom_of_its_element": {"Sr 4d": 0.34, "Au 5d": 0.065, "Zn 3d": 0.008, "Ge 4s": 0.056, "Ge 4p": 0.47}}, "ground_state": {"method": "r²SCAN", "program": "our DFT code", "energy_above_hull_meV_per_atom": 96, "magnetic_order": "none"}, "notes_on_the_results": {"notes": ["Within 1.5 eV of the Fermi level the density of states, per eV and atom and averaged over about 0.1 eV, is highest (0.52) at +1.35 eV. Within 1.5 eV of the Fermi level it is lowest (0.25) at the lower end of that range.", "The rest of the states lies in shells that aren't named, such as most elements' outer s, or in no orbital, as between the atoms. At the Fermi level it is so large that the named shells are a poor description. Most metals' empty p shells aren't projected on, so their neighbours' counts and shares take in part of that weight."]}, "run_times": {"this_property": ["Our DFT code, r²SCAN single point with density of states, 2 runs (10 atoms, 8×8×8 k-mesh, 14×14×14 k-mesh for the density of states): 2.1 to 2.3 min each on 16 vCPUs (Intel Xeon).", "Of these, the runs added for the analysis of the shells (methods run: r²SCAN) used 37 vCPU-minutes.", "Of these, the runs added for the analysis of the Fermi level (methods run: r²SCAN) used 34 vCPU-minutes.", "A calculation may also rest on runs that weren't added for it."]}}